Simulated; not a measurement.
{"formula": "BaP4Te2", "space_group": "Pnma", "property": "point defect", "of": {"defect": "Ge on P's site", "site": ["P", "4c", 0.3785, 0.25, 0.1206]}, "method": {"name": "HSE06 supercell at one k-point, with the atoms held where r²SCAN+rVV10 left them after a search in PBEsol, and corrected for its size", "program": "VASP 6.6.1, with our DFT code for the band gap and the permittivities, and pydefect 0.10.1 for the correction"}, "notes": ["Only the nearest neighbours are listed, so longer bonds may be left out.", "The remaining notes are on the crystal's structure and ground state.", "The gap in r²SCAN+rVV10 is typically 20 to 30% too narrow, by our tests."], "caution": "Some of these results are doubtful; see the notes after them.", "values": {"host_band_gap_eV": 1.7, "stable_charges": [1, 0, -1], "transition_levels": [{"charges": "+1/0", "above_valence_band_eV": 0.27, "below_conduction_band_eV": 1.43}, {"charges": "0/-1", "above_valence_band_eV": 0.27, "below_conduction_band_eV": 1.43}]}, "structure": {"cell": {"a": 16.564, "b": 6.498, "c": 7.095}, "sites": [["Ba", "4c", 0.1621, 0.25, 0.1003], ["P", "4c", 0.0967, 0.25, 0.6659], ["P", "4c", 0.3785, 0.25, 0.1206], ["P", "8d", 0.0651, 0.0063, 0.4619], ["Te", "4c", 0.2473, 0.25, 0.5952], ["Te", "4c", 0.4373, 0.25, 0.4404]], "relaxed_in": "r²SCAN+rVV10", "starting_structure": "a measured one from the Crystallography Open Database"}, "ground_state": {"method": "r²SCAN+rVV10", "program": "our DFT code", "energy_above_hull_meV_per_atom": 0, "magnetic_order": "none"}, "notes_on_the_results": {"notes": ["Charges from +1 to −1 were calculated, in a supercell of 56 atoms whose images lie 9.6 Å apart. There, at one mean-value k-point, away from Γ, VASP relaxed eleven defect structures with PBEsol, and then, with r²SCAN+rVV10, the best at each charge that the defect held. A relaxation stops, often at its first step in the second functional, once it is predicted to gain under 4 meV more in the first or 8 meV in the second, and that gain is counted. One that runs out of steps may have up to 50 meV left. The size correction (after Kumagai and Oba) uses a static permittivity of 12.2 to 19.5 by axis. Of three sites it is on the one that is lowest at a charge of −1, by 0.09 and 0.26 eV in PBEsol. Its other charges were started only there, and on another site its levels may differ.", "VASP then ran HSE06 on three of the defect's structures and on the perfect cell, with the atoms held. Those are the states that were stable in r²SCAN or might become so, and the hybrid hasn't tested any other charge. The valence-band top is the perfect cell's highest level, moved by r²SCAN's step from its k-point to the true top, and the gap of 1.7 eV is HSE06's by our DFT code. These values leave out spin–orbit coupling, which narrows the ground state's gap by 0.04 eV.", "As the Fermi level rises through the gap, the defect's charge goes from +1 to 0, then −1. (+1/0) lies 0.27 eV above the valence-band top and 1.43 eV below the conduction-band bottom. (0/−1) lies 0.27 eV above the valence-band top and 1.43 eV below the conduction-band bottom.", "Counting from the valence-band top, the study from r²SCAN+rVV10's energies, in the same gap, has (+1/0) at 0.22 eV; (0/−1) at 0.33 eV.", "At a charge of −1, it has 2 P at 2.38 Å and 1 Te at 2.63 Å, where P had 2 P at 2.22 Å and 1 Te at 2.47 Å, and lies 0.3 Å off the site. At a charge of 0, with one unpaired electron and 66% of the atoms' spin on two Te, it has 2 P at 2.36 Å and 1 Te at 2.64 Å, where P had 2 P at 2.22 Å and 1 Te at 2.47 Å. At a charge of +1, it has 2 P at 2.35 to 2.38 Å and 1 Te at 2.77 Å, where P had 2 P at 2.22 Å and 1 Te at 2.47 Å.", "The charge 0 is stable by only 0.01 eV, which is within this method's error, so it may not be stable at all."], "on_the_method": {"known_error": "Only two deep acceptors' levels were checked, which were 0.06 and 0.13 eV deeper than measured."}}, "run_times": {"this_property": ["Our DFT code, r²SCAN single point (28 atoms, 18 k-points): 19 s on 4 vCPUs (AMD EPYC).", "Our DFT code, r²SCAN single point (28 atoms, 60 k-points): 16 s on 16 vCPUs (AMD EPYC).", "Our DFT code, r²SCAN single point with band energies, 3 runs (28 atoms, 18 k-points): from 12 s (bands at 11 k-points) to 20 s (bands at 37 k-points) on 16 vCPUs, summing to 47 s.", "Our DFT code, HSE06 single point with band energies (28 atoms, 18 k-points, bands at 3 k-points): 4.2 min on 32 vCPUs (Intel Xeon).", "Our DFT code, r²SCAN single point with band energies (28 atoms, 24 k-points, bands at 4 k-points): 15 s on 16 vCPUs (Intel Xeon).", "Our DFT code, r²SCAN DFPT Γ-point phonons, permittivity and Born charges with their ground state (28 atoms, 32 k-points, further k-points of its own for the field's response): 5.5 min on 16 vCPUs (Intel Xeon).", "pydefect, finite-size charge corrections, 12 runs: 2 to 3 s each on 4 vCPUs (AMD EPYC), summing to 31 s.", "Its runs, timed or not, include those on the perfect crystal, and the semilocal search for the defect's structures."]}}